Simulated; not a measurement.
{"formula": "BaHgSnS4", "space_group": "Ama2", "property": "Pockels effect", "method": {"name": "r²SCAN perturbation theory for χ⁽²⁾, the Raman tensors and the Born charges, and r²SCAN+rVV10 finite displacements for the vibrations at Γ, in a clamped cell at 0 K and at low optical frequency", "program": "The DFT code, with our own scripts for combining those by Veithen, Gonze and Ghosez's formula", "known_error": "The error of these figures isn't known, since our tests against measurement counted no such run."}, "notes": ["Where a cation has a lone pair, as Pb, Bi and Sn can, r²SCAN can greatly overstate the polar distortion, as it did in PbTiO₃ and Sn₂P₂S₆.", "The values leave out spin–orbit coupling.", "The remaining notes are on the crystal's structure and ground state.", "A measured crystal that otherwise matches it is reported with a distortion to a lower symmetry, which the calculated one lacks.", "The gap in r²SCAN+rVV10 is typically 20 to 30% too narrow, by our tests."], "caution": "Some of these results are doubtful; see the notes after them.", "structure": {"cell": {"a": 10.829, "b": 10.831, "c": 6.663}, "sites": [["Ba", "4a", 0, 0, 0], ["Hg", "4b", 0.25, 0.1749, 0.45], ["Sn", "4b", 0.25, 0.2875, 0.9853], ["S", "4b", 0.25, 0.0959, 0.7913], ["S", "4b", 0.25, 0.4477, 0.747], ["S", "8c", 0.079, 0.2658, 0.2151]], "relaxed_in": "r²SCAN+rVV10", "starting_structure": "a calculated one from the Materials Project"}, "values": {"largest_r_pm_per_V": null, "largest_n3r_pm_per_V": null, "largest_n3r_over_the_permittivity_along_the_field_pm_per_V": null}, "ground_state": {"method": "r²SCAN+rVV10", "program": "dft", "energy_above_hull_meV_per_atom": 4, "magnetic_order": "none"}, "notes_on_the_results": {"notes": ["This run failed a check, so its figures are only in these notes, as calculated, and aren't given as values. A polar vibration, at 5 cm⁻¹, is too near zero to tell whether the crystal would distort, since for such a vibration a real frequency under 20 cm⁻¹ can't be told from an imaginary one. That vibration's kinetic energy is 62% Hg and 19% Sn. The polar vibrations' springs are so weak, above all that of the one at 5 cm⁻¹, that an error of 0.06 eV/Å² in the force constants could change the result by more than a quarter.", "The electrons' response keeps r²SCAN's own gap, which is about 2.3 eV on its k-mesh, though a mesh can miss the band edges. The cell is clamped, as above its acoustic resonances, so the part that a piezoelectric strain adds is left out.", "r in pm/V, with its electrons' and its ions' parts in brackets, and x, y and z along a, b and c: r₅₁ = +48.2 (−0.82, +49.0), r₂₃ = +3.07 (+1.72, +1.35), r₃₃ = −2.54 (−0.85, −1.68), r₄₂ = +2.18 (+1.44, +0.74), r₁₃ = −1.74 (−1.08, −0.67), and symmetry gives the rest.", "The largest coefficient for any polarisation of the light and direction of the field is 48.2 pm/V, for light polarised at θ = 45° from z and φ = 0° from x, and a field at θ = 87° from z and φ = 180° from x. The clamped permittivity along that field is 92.7.", "Of that coefficient, taken as positive, the electrons give −0.77 pm/V and the ions +49.0. The ions' largest part comes from the vibration at 5 cm⁻¹ (+50.3 pm/V, with its kinetic energy 62% on Hg and 19% on Sn). With the force constants stiffer by an assumed error of 0.06 eV/Å², the largest r would be about 5.35 pm/V. With them as much softer, it could change far more.", "The electrons' refractive index n at low frequency is 2.168 for light polarised along a, 2.279 along b and 2.490 along c. A field E changes the refractive index n by −n³rE/2.", "The product n³r reaches 609 pm/V, for about the same light and field as r.", "The ratio of n³r to the clamped permittivity along the field reaches 11.5 pm/V, for light polarised at θ = 38° from z and φ = 0° from x, and a field at θ = 18° from z and φ = 180° from x. There n is 2.354, the clamped permittivity is 19.0, and r is 16.9 pm/V, of which the electrons give +0.64 pm/V and the ions +16.2. The ions' largest part comes from the vibration at 5 cm⁻¹ (+15.4 pm/V, with its kinetic energy 62% on Hg and 19% on Sn). With the force constants stiffer by an assumed error of 0.06 eV/Å², the r in the largest n³r over the permittivity would be about 3.69 pm/V. With them as much softer, it could change far more."]}, "run_times": {"this_property": ["r²SCAN DFPT Raman tensors and χ⁽²⁾ with their ground state (14 atoms, 48 k-points, 75-point k-mesh for the density and further k-points of its own for the field's response): 1.9 min on 16 vCPUs (AMD EPYC).", "r²SCAN+rVV10 finite-difference Γ-point phonons with their ground state (14 atoms, 48 k-points): 2.0 min on 16 vCPUs (AMD EPYC).", "r²SCAN DFPT permittivity and Born charges with their ground state (14 atoms, 48 k-points, further k-points of its own for the field's response): 34 s on 16 vCPUs (AMD EPYC).", "Together these used 71 vCPU-minutes."]}}